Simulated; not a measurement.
{"formula": "CoZn2Ga", "space_group": "Pmmn", "property": "plasma frequency and Fermi velocity", "method": {"name": "r²SCAN", "program": "The DFT code and BoltzTraP2 26.3.1", "known_error": "In our tests on 28 metals, its plasma frequencies missed the measured ones by 13% in the median and were mostly too high, most of all in the magnets Fe and FeSn, at 1.7 and 2.6 times the measured."}, "notes": ["BoltzTraP2 interpolated the bands from 15504 irreducible k-points. The sums over the Fermi surface are at 300 K, without spin–orbit coupling, averaged over magnetic domains. The plasma frequency is Drude's, unscreened. All electrons are taken to have one mean free path λ, which isn't calculated. Correlations that make electrons heavier are left out.", "These are the figures of the magnetic order that is given, and can change much with that order.", "The remaining notes are on the crystal's structure and ground state.", "r²SCAN puts the magnetic metals Cr, Fe and Co too low in energy beside many of their compounds, so one that has been made can seem unstable, most of all where that element is among its competing phases."], "caution": "The crystal's structure or ground state is in some doubt; see the notes after the results.", "values": {"plasma_frequency_eV": 3.34, "rms_fermi_velocity_1e5_m_per_s": 3.65, "resistivity_times_mean_free_path_1e-16_ohm_m2": 17.2, "lowest_plasma_frequency_eV": 2.9, "highest_plasma_frequency_eV": 3.94, "resistivity_times_mean_free_path_along_best_axis_1e-16_ohm_m2": 12.9, "resistivity_times_mean_free_path_along_worst_axis_1e-16_ohm_m2": 20.7}, "structure": {"origin_choice": 2, "cell": {"a": 4.171, "b": 5.128, "c": 4.786}, "sites": [["Co", "2a", 0.25, 0.25, 0.1546], ["Zn", "4e", 0.25, 0.0032, 0.6526], ["Ga", "2b", 0.25, 0.75, 0.1265]], "relaxed_in": "r²SCAN", "starting_structure": "a calculated one from the Open Quantum Materials Database"}, "ground_state": {"method": "r²SCAN", "program": "dft", "energy_above_hull_meV_per_atom": 112, "magnetic_order": "antiferromagnetic"}, "notes_on_the_results": {"notes": ["The plasma frequency is 3.94 eV along a, 3.09 along b and 2.90 along c, with a root mean square of 3.34. On their own k-mesh, these sums have 0.41 states per eV and atom at the Fermi level.", "The resistivity times λ is 12.9 × 10⁻¹⁶ Ω m² along a, 20.5 along c and 20.7 along b, with a harmonic mean of 17.2.", "The remaining notes are on the crystal's structure and ground state.", "DFT often gives a metal weak moments that the real one lacks, so this one's may not be real.", "In its magnetic order, a distortion shifts atoms by up to 0.02 Å, which is averaged out in the structure that is given."]}, "run_times": {"this_property": ["r²SCAN single point with band energies, 44 runs (16 atoms, 448 k-points, spin-polarised): from 45 s (bands at 368 k-points) to 3.9 min (bands at 674 k-points) on 16 vCPUs, summing to 1.9 h.", "BoltzTraP2, band interpolation and Boltzmann transport, 4 runs (16 atoms, 16 bands): from 8 s (102 irreducible k-points) to 27 s (1,995 irreducible k-points) on 4 vCPUs (AMD EPYC), summing to 53 s.", "BoltzTraP2, band interpolation and Boltzmann transport, 2 runs (16 atoms, 16 bands): 95 s (5,629 irreducible k-points) and 24 min (15,504 irreducible k-points) on 32 vCPUs (AMD EPYC).", "Together these used 43 vCPU-hours."]}}